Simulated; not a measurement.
{"formula": "Cs2RbVBr6", "space_group": "Fm-3m", "property": "orbital make-up of the electronic states", "method": {"name": "r²SCAN+U+rVV10 (U = 1 eV on V), with Löwdin's projections of the states", "program": "our DFT code", "known_error": "In our tests on eleven compounds of Cr to Ni, VASP's U, which acts on other orbitals than our DFT code's, gave the d states 1 to 9 points more of the valence edge, in one made the lowest empty state another band's, and moved the d states' centre up by up to 0.4 eV and the anion's p down by up to 0.6 in the five where those were compared, while another choice of orbitals often changes a share by 10 to 60% of itself."}, "notes": ["Our DFT code projects the states on free atoms' orbitals, made orthogonal by Löwdin's method, and our own script averages over energy, so counts and shares are approximate.", "A shell's centre is the mean energy of the middle 80% of its filled states, over all its element's atoms, and its marks are the means around their 10% and 90% points. Its count includes its share of the bonds, so a formally empty shell has one too.", "Energies are from the valence-band top, and states are counted down to −17 eV. A shell may have gaps between its marks, so its centre is a mean and needn't be a level. Weight in a distant band can pull a mark far out, and the centre too.", "The U lowers the filled states of the shell that it acts on and raises the empty ones, so these figures depend on its size.", "The shares of the highest filled and the lowest empty state are means over any states that are degenerate with them. Those within 0.3 eV can differ, since a flatter band nearby can outweigh that state.", "The rest of the states lies in shells that aren't named, such as most elements' outer s, or in no orbital, as between the atoms. Most metals' empty p shells aren't projected on, so their neighbours' counts and shares take in part of that weight.", "The empty d shell of Cs isn't projected on, so the other atoms' shares take in part of that weight.", "These states are calculated without spin–orbit coupling, which would split Br 4p, Cs 5p and Rb 4p.", "The remaining notes are on the crystal's structure and ground state.", "In our tests on five chlorides and bromides, the gap in r²SCAN with a U was up to 1.5 eV too narrow.", "r²SCAN+U+rVV10 can choose the wrong magnetic order, or give one to a crystal that really has none."], "caution": "The crystal's structure or ground state is in some doubt; see the notes after the results.", "structure": {"cell": {"a": 11.399}, "sites": [["Cs", "8c", 0.25, 0.25, 0.25], ["Rb", "4a", 0, 0, 0], ["V", "4b", 0.5, 0.5, 0.5], ["Br", "24e", 0.2772, 0, 0]], "relaxed_in": "r²SCAN+U+rVV10 (U = 1 eV on V)", "starting_structure": "a calculated one from the Alexandria database"}, "values": {"filled_shells": {"Cs 5p": {"electrons_per_atom": 6.0, "centre_eV": -7.17, "lower_mark_eV": -7.2, "upper_mark_eV": -7.1}, "Rb 4p": {"electrons_per_atom": 6.0, "centre_eV": -9.49, "lower_mark_eV": -9.5, "upper_mark_eV": -9.5}, "V 3d": {"electrons_per_atom": 3.4, "centre_eV": -1.6, "lower_mark_eV": -3.3, "upper_mark_eV": -0.1}, "Br 4p": {"electrons_per_atom": 5.6, "centre_eV": -1.56, "lower_mark_eV": -2.8, "upper_mark_eV": -0.5}}, "shares_within_0.3_eV_of_the_valence_band_top_percent": {"V 3d": 63, "Br 4p": 35, "the rest": 2}, "shares_within_0.3_eV_of_the_conduction_band_bottom_percent": {"V 3d": 86, "Br 4p": 12, "the rest": 2}, "shares_of_the_highest_filled_state_percent": {"V 3d": 61, "Br 4p": 38, "the rest": 1}, "shares_of_the_lowest_empty_state_percent": {"V 3d": 86, "Br 4p": 11, "the rest": 2}, "other_spins_edge_below_the_valence_band_top_eV": 0.31, "other_spins_edge_above_the_conduction_band_bottom_eV": 1.19, "top_and_bottom_have_opposite_spins": false}, "ground_state": {"method": "r²SCAN+U+rVV10", "program": "our DFT code", "energy_above_hull_meV_per_atom": 39, "magnetic_order": "ferromagnetic", "kind_of_order_is_decided_in_this_method": false}, "notes_on_the_results": {"notes": ["The highest energy at which Cs 5p holds most of the states is −7.11 eV, and the next band begins 3.25 eV above that. The highest energy at which Rb 4p holds most of the states is −9.46 eV, and the next band begins 2.20 eV above that.", "The remaining notes are on the crystal's structure and ground state.", "The magnetic order is undecided, since the lowest states are too close to rank with confidence. The spins lie 8.1 Å or more apart and hardly couple, so they would be paramagnetic at all but the lowest temperatures.", "The gap depends on the order: in r²SCAN+U+rVV10 and on the same k-points, another state, with opposed spins and no net moment, has a gap that is 0.09 eV wider.", "The electrons with a U may settle in several states, and this is the lowest that a search found in this cell."]}, "run_times": {"this_property": ["Our DFT code, r²SCAN+U+rVV10 single point with density of states (10 atoms, 4×4×4 k-mesh, 9×9×9 k-mesh for the density of states, spin-polarised): 54 s on 16 vCPUs (Intel Xeon)."]}}